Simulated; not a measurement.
{"formula": "ScNi2", "space_group": "Fd-3m", "property": "relaxed structure and ground state", "method": {"name": "r²SCAN+rVV10", "program": "dft", "in_general": "The crystal is relaxed with density functional theory in a plane-wave PAW code, using r²SCAN+rVV10, with spin. That is r²SCAN, a meta-GGA functional, with the nonlocal rVV10 term for dispersion forces. DFT starts from a learned potential's guess (PET-MAD or PET-OMat) where that lies near the starting structure, and from the starting structure too where the guess goes far. A few collinear magnetic orders are tried wherever a moment survives, and the relaxation keeps the starting symmetry unless such an order lowers it. All this is at 0 K, for perfectly ordered crystals, without zero-point energy, spin–orbit coupling or a Hubbard U."}, "structure": {"origin_choice": 2, "cell": {"a": 6.826}, "sites": [["Sc", "8a", 0.125, 0.125, 0.125], ["Ni", "16d", 0.5, 0.5, 0.5]], "relaxed_in": "r²SCAN+rVV10", "starting_structure": "a measured one from the Crystallography Open Database", "before_relaxation": {"space_group": "Fd-3m", "origin_choice": 2, "cell": {"a": 6.906}, "sites": [["Sc", "8a", 0.125, 0.125, 0.125], ["Ni", "16d", 0.5, 0.5, 0.5]]}}, "values": {"volume_Å3_per_atom": 13.25, "density_g_per_cm3": 6.78, "formation_energy_eV_per_atom": -0.486, "cohesive_energy_eV_per_atom": 5.16, "band_gap_eV": 0.0, "magnetic_order": "none"}, "measured": ["Measured at an unlisted temperature: a = 6.906 Å (Izvestiya Akademii Nauk SSSR, Metally, page 203, 1984; COD 1522484). The relaxed volume is 3.4% smaller."], "notes_on_the_results": {"notes": ["Relaxed ScNi₂: space group Fd-3m, 6 atoms in the primitive cell, 13.25 Å³ per atom, 6.78 g/cm³", "Neighbours: Sc has 12 Ni at 2.83 Å and 4 Sc at 2.96 Å. Ni has 6 Ni at 2.41 Å and 6 Sc at 2.83 Å [icosahedron].", "Formation energy: −0.486 eV per atom, from hcp Sc (space group P6_3/mmc, ferromagnetic in r²SCAN+rVV10, unlike the real metal; the moments lower it by about 40 meV per atom) and ferromagnetic fcc Ni (space group Fm-3m).", "Cohesive energy: 5.16 eV per atom, from free atoms. The elements' own are Sc 4.21, Ni 4.91. The calculated values leave out spin–orbit coupling, which lowers the cohesive energy of this crystal by 0.06 eV per atom, to 5.10. That estimate has only the changes in the elements' own cohesive energies.", "Magnetism: no moments. No lower state came from starting with parallel spins. The first, coarse run had moments, which died in the relaxation.", "Band gap (r²SCAN+rVV10): none, so it is a metal. The density of states at the Fermi level, averaged over about 0.1 eV, is 0.62 per eV per atom."]}, "run_times": {"this_calculation": ["r²SCAN+rVV10 single point, 5 runs (6 atoms): from 4 s (432 k-points, light settings) to 5 s (10×10×10 k-mesh) on 4 vCPUs (AMD EPYC), summing to 23 s.", "r²SCAN+rVV10 relaxation, 2 runs (6 atoms, 8×8×8 k-mesh, spin-polarised): 10 s (5 steps) and 15 s (6 steps) on 4 vCPUs (AMD EPYC).", "r²SCAN+rVV10 single point with band energies (6 atoms, 8×8×8 k-mesh, bands at 108 k-points): 6 s on 4 vCPUs (AMD EPYC).", "Together these used 3.6 vCPU-minutes."]}}